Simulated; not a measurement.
{"formula": "TlCu6S4", "space_group": "I4/mmm", "property": "surface energy and work function", "of": {"face": "(1 0 3)", "termination": "half a plane of Tl, with Cu at 0.39 Å beneath it as cut"}, "method": {"name": "r²SCAN on a slab", "program": "dft", "known_error": "In our r²SCAN tests, work functions were 0.2 eV too low on average and up to 0.7 (37 faces of 16 crystals), and five elements' mean surface energies within 21% of measurement; compounds' are untested."}, "notes": ["The surface stress is rough: in our test on one face of a metal, it went from 0.8 to 1.9 N/m with the mesh and the thickness.", "The cut leaves half of one plane on each side, and a face that ends in a whole plane can have very different values.", "The cut breaks 15.3 Cu–Cu (2.75 to 2.90 Å), 11.5 Cu–S (2.27 to 2.49 Å) and 7.6 Tl–S (3.39 Å) bonds per nm², for the two new faces together.", "The slab is bare and stoichiometric. A learned potential (PET-OMat) chose its cut and starting positions, from which r²SCAN relaxed it, with its middle held. A reconstruction may have been missed, and no other thickness was tried.", "The values leave out spin–orbit coupling."], "caution": "Some of these results are doubtful; see the notes after them.", "structure": {"cell": {"a": 3.893, "c": 24.2}, "sites": [["Tl", "2a", 0, 0, 0], ["Cu", "4d", 0, 0.5, 0.25], ["Cu", "8g", 0, 0.5, 0.13], ["S", "4e", 0, 0, 0.1944], ["S", "4e", 0, 0, 0.4183]], "relaxed_in": "r²SCAN", "starting_structure": "a calculated one from the Materials Project", "slab": {"atoms": 66, "thickness_A": 10.5, "surface_cell": {"a": 7.79, "b": 13.58, "gamma": 98.2}}}, "values": {"surface_energy_J_per_m2": null, "work_function_eV": 4.73, "tensile_surface_stress_averaged_over_directions_N_per_m": -0.2, "outer_atoms_move_out_from_slab_middle_A": {"Tl": -0.13}}, "ground_state": {"method": "r²SCAN", "program": "dft", "energy_above_hull_meV_per_atom": 23, "magnetic_order": "none"}, "notes_on_the_results": {"notes": ["Relaxed in a learned potential, the crystal would itself distort in this face's cell. That may have lowered the surface energy by up to 0.04 J/m², so it isn't given as a value. The slab's free planes may have distorted too, so its other values are less sure.", "The atoms of so soft a crystal can stay where the learned potential left them, with forces under the limit, so the outer atoms' moves are unsure.", "Another cut of this face gives 0.3 J/m².", "The remaining notes are on the crystal's structure and ground state.", "The ground state's Fermi level lies about 0.4 eV below a gap of about 1.0 eV, with 1 hole between them for every 11 atoms."]}, "run_times": {"this_property": ["The learned potential PET-OMat, first guess at the structure, which DFT may not use (11 atoms): 12 s on 4 vCPUs (Intel Xeon).", "The learned potential PET-OMat, screening and relaxations of candidate slabs, 4 runs (at most 112 atoms): from 99 s (1 face) to 14 min (14 faces) on 16 vCPUs, summing to 20 min.", "r²SCAN relaxation in a fixed cell, 5 runs (cell with vacuum): from 1.7 min (44 atoms, 30 k-points, 7 steps) to 3.7 min (66 atoms, 20 k-points, 7 steps) on 16 vCPUs, summing to 13 min.", "r²SCAN single point, 9 runs: from 29 s (11 atoms, 1,064 k-points) to 2.3 min (66 atoms, 42 k-points, cell with vacuum) on 16 vCPUs, summing to 11 min.", "Together these used 12 vCPU-hours.", "These runs were for 5 cuts of its faces together."]}}